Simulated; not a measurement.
{"fragment": "NO", "formula": "NO", "face": "NbSi₂(10-12)", "about": "Part of a network of reactions for the thermal atomic layer deposition of NbSi2 on itself. The slab was cut from the crystal at rev-vdW-DF2's lattice (a = 4.810, c = 6.607 Å), and is 7.6 Å thick, with its lowest 52% of atoms held and Si outermost. In rev-vdW-DF2 it had the lowest surface energy, by only 1 to 3%, of 24 endings of 6 low-index faces that aren't polar, each in its smallest cell, at chemical potentials midway between those of the film's equilibria with its two neighbouring solids. In rev-vdW-DF2's tests of this slab with Cl, CO and an adatom, a finer k-mesh than the energies' moved an energy of adsorption by up to 0.006 eV (0.5%), a wider cell (where the site was the same) by 0.01 eV (1.0%), and more held layers by 0.03 eV (2.5%), where the percentages are of those energies' mean size.", "method": "Plane-wave PAW DFT. rev-vdW-DF2 made the structures and vibrations, from starts that learned potentials proposed, and r²SCAN+rVV10, optB88-vdW and RPBE are single points on those structures. optB88-vdW is close kin to rev-vdW-DF2, so their agreement shows little, and RPBE has no dispersion, so it binds large fragments too weakly. A star marks what is adsorbed. Each fragment is alone in its cell on a clean face, where a film that grows is crowded and rough. Energies are electronic, with no zero-point energy unless they say so. The slab is Nb27Si60, with its lowest 45 atoms held, in a cell of 1.53 nm² by 22.5 Å, with a dipole correction. Its k-mesh is 2×2 shifted for structures and 3×3 shifted for energies, which are extrapolated from a Gaussian smearing of 0.2 eV. Each energy had a search for lower electronic states. rev-vdW-DF2's also tested for a magnet, and the other methods have spin only where it found one. Free molecules and solids were relaxed in rev-vdW-DF2 too, in cells and meshes of their own, and each method has one cutoff for them and the slab. Atoms count as bonded within 1.22 times the sum of their covalent radii plus 0.1 Å, and hollows of different stacking aren't told apart. Wavenumbers are with the slab held still, so by the reduced mass the stretch of a bond to one of its atoms is too low, by up to about half where that atom is much the lighter.", "search": "The learned potential PET-MAD relaxed 40 starts, which were made by docking it at random sites. It then tried 16 changes to the lowest. Another learned potential relaxed 48 more starts. DFT relaxed 3 of the proposed structures.", "known_errors": ["Against 9 binding energies of H, O and small molecules on Ru, Rh and Ir, derived from measurements, the mean absolute error was 0.33 eV (29% of the mean size) in rev-vdW-DF2, 0.49 (43%) in r²SCAN+rVV10, 0.33 (29%) in optB88-vdW and 0.29 (25%) in RPBE. In rev-vdW-DF2, all of them were too strong. RPBE's error is mostly that of NH₃ and two alkanes, which it binds too weakly or not at all. In rev-vdW-DF2, 7 differences between them of over 0.2 eV (0.61 on average) were 25% off, and 100% had the right sign. So rev-vdW-DF2 missed our pass mark (0.2 eV and 25%, with differences under 50% off and 85% right in sign). Trends between faces are barely tested. No measured case had a halogen, a precursor or a large ligand, or was on Mo or a compound.", "A random 75 early fragments were searched again, about three times as hard and from another seed. In rev-vdW-DF2 that found a state over 0.1 eV lower (3% of a mean formation energy) in 6 of them, by at most 0.8 eV. The larger ones among them had had about 50 to 65 starts on PET-MAD, where later ones have 112."], "first_starts_that_became_something_else_on_PET-MAD": {"N* + O*": 3}, "adsorption_energy_eV": {"reaction": "NO(g) → NO*", "unpaired_electrons_in_the_gas": 1, "rev-vdW-DF2": -2.87, "r²SCAN+rVV10": -2.82, "optB88-vdW": -2.89, "RPBE": -1.97, "range": "0.92 eV, 35% of their mean size (0.07 eV without RPBE)", "signs": "agree"}, "formation_energy_eV": {"reaction": "NH3(g) + H2O(g) → NO* + 2.5 H2(g)", "rev-vdW-DF2": 1.34, "r²SCAN+rVV10": 1.64, "optB88-vdW": 1.21, "RPBE": 2.12, "range": "0.91 eV, 58% of their mean size (0.43 eV without RPBE)", "signs": "agree"}, "desorption": {"about": "Whole, by detailed balance with an ideal gas, assuming that every collision sticks with no barrier, on 15 sites a nm². It may react sooner. The adsorbate's atoms vibrate harmonically on a rigid slab, with imaginary modes and those under 50 cm⁻¹ raised to that, which understates the entropy of what is loosely bound.", "°C": [200, 300, 400], "rev-vdW-DF2_zero_point_change_on_adsorbing_eV": 0.05, "free_energy_of_adsorption_at_10_Pa_eV": {"rev-vdW-DF2": [-1.6, -1.34, -1.09], "r²SCAN+rVV10": [-1.55, -1.29, -1.03], "optB88-vdW": [-1.62, -1.36, -1.11], "RPBE": [-0.71, -0.45, -0.19]}, "log10_rate_constant_per_s": {"rev-vdW-DF2": [-12.9, -7.7, -4.0], "r²SCAN+rVV10": [-12.4, -7.2, -3.7], "optB88-vdW": [-13.1, -7.9, -4.2], "RPBE": [-3.3, 0.2, 2.7], "range": [9.8, 8.1, 6.9], "range_without_RPBE": [0.7, 0.7, 0.5]}}, "in_rev-vdW-DF2": {"bonded": "N to 2 Nb and 1 Si; O to 2 Nb", "bonds_to_the_slab_Å": {"N1–Si(s)": [1.82], "N1–Nb(s)": [2.09, 2.21], "O2–Nb(s)": [2.17, 2.31]}, "own_bonds_Å": {"N1–O2": 1.41}, "bader_charge_e": -1.65, "bader_charges_e": {"N1": -0.98, "O2": -0.67}, "work_function_eV": {"clean": 4.98, "with_it": 4.87}, "d_band_centre_of_the_bonded_atoms_when_clean_eV": 0.62, "largest_move_of_a_slab_atom_Å": 1.26, "wavenumbers_cm-1": "237 277 343 395 618 883", "poses_and_their_eV_above_it_on_the_structures_mesh": [["N to 2 Nb and 1 Si; O to 2 Nb", 0.0], ["N to 2 Nb and 1 Si; O to 1 Nb", 0.04]], "structure_Å": "N1 0.00 0.00 0.33; O2 -1.31 -0.34 0.73; Nb(s) -1.47 0.86 -1.08; Nb(s) -0.20 -1.83 -0.65; Si(s) 0.79 1.64 0.35"}, "doubts": ["Some of these results are doubtful; see the notes after them."], "notes_on_the_results": {"doubts": ["It moves an atom of the slab by 1.26 Å, so it doesn't simply lie on the face as that was cut.", "In DFT 1 of its 3 starts didn't stay whole, and the lowest of those became N* + O*, so this minimum may be a high and short-lived one, whose energy is no guide to how strongly the face binds it."]}, "run_times": ["a search for a fragment's poses with the learned potential PET-MAD (89 atoms): 225 s on 16 vCPUs (Intel Xeon).", "relaxations with a learned potential, and not DFT (89 atoms): 7 s on one shared H100.", "rev-vdW-DF2 relaxation of a slab, 4 runs (87 to 89 atoms): 33 to 168 s each on 16 vCPUs (AMD EPYC, Intel Xeon).", "rev-vdW-DF2 single point on a slab, with a search for lower electronic states, 4 runs (87 to 89 atoms): 16 to 249 s each on 16 vCPUs (AMD EPYC, Intel Xeon).", "r²SCAN+rVV10 single point on a slab, with a search for lower electronic states, 2 runs (87 to 89 atoms): 126 to 209 s each on 16 vCPUs (AMD EPYC, Intel Xeon).", "optB88-vdW single point on a slab, with a search for lower electronic states, 2 runs (87 to 89 atoms): 36 to 98 s each on 16 vCPUs (AMD EPYC, Intel Xeon).", "RPBE single point on a slab, with a search for lower electronic states, 2 runs (87 to 89 atoms): 31 to 42 s each on 16 vCPUs (AMD EPYC, Intel Xeon).", "rev-vdW-DF2 force constants of an adsorbate by finite differences in the DFT code (89 atoms): 139 s on 16 vCPUs (AMD EPYC)."]}